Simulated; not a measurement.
{"formula": "Ba8Sr2Ga", "space_group": "C2/m", "property": "a calculation that gave no result", "of": {"calculation": "the spins' linear response", "settings": {"transition": "Néel", "functional": "r2SCAN"}}, "method": {"name": "the spins' linear response, for the crystal as relaxed in r²SCAN", "program": "dft"}, "caution": "The crystal's structure or ground state is in some doubt; see the notes after the results.", "structure": {"cell": {"a": 23.022, "b": 6.43, "c": 8.635, "beta": 94.74}, "sites": [["Ba", "4i", 0.0877, 0, 0.3561], ["Ba", "4i", 0.1293, 0, 0.858], ["Ba", "4i", 0.3138, 0, 0.8704], ["Ba", "4i", 0.4814, 0, 0.2156], ["Sr", "4i", 0.2878, 0, 0.375], ["Ga", "2a", 0, 0, 0]], "relaxed_in": "r²SCAN", "starting_structure": "a calculated one from the Alexandria database"}, "ground_state": {"method": "r²SCAN", "program": "dft", "energy_above_hull_meV_per_atom": 55, "magnetic_order": "antiferromagnetic"}, "notes_on_the_results": {"notes": ["The calculation in r²SCAN gave no ordering temperature. The response couldn't be completed, as happens where a moment dies on the finer mesh or the state is unstable, so there are no values.", "The remaining notes are on the crystal's structure and ground state.", "DFT often gives a metal weak moments that the real one lacks, so this one's may not be real.", "In its magnetic order, a distortion strains the crystal by up to 0.3% and shifts atoms by up to 0.07 Å, which is averaged out in the structure that is given."]}, "run_times": {"this_calculation": ["r²SCAN single point (22 atoms, 18 k-points, spin-polarised, light settings): 25 s on 16 vCPUs (AMD EPYC).", "r²SCAN single point with exchange couplings, stopped by an error (22 atoms, 100 k-points, spin-polarised): 20 min on 32 vCPUs (Intel Xeon).", "Together these used 11 vCPU-hours."]}}